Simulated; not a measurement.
{"formula": "Ba2HgF8", "space_group": "Immm", "property": "plasma frequency and Fermi velocity", "method": {"name": "r²SCAN", "program": "The DFT code and BoltzTraP2 26.3.1", "known_error": "In our tests on 28 metals, its plasma frequencies missed the measured ones by 13% in the median and were mostly too high, most of all in the magnets Fe and FeSn, at 1.7 and 2.6 times the measured."}, "notes": ["BoltzTraP2 interpolated the bands from 598 irreducible k-points. The sums over the Fermi surface are at 300 K, without spin–orbit coupling. The plasma frequency is Drude's, unscreened. All electrons are taken to have one mean free path λ, which isn't calculated. Correlations that make electrons heavier are left out.", "These are the figures of the magnetic order that is given, and can change much with that order.", "The remaining notes are on the crystal's structure and ground state.", "Without a U, r²SCAN can turn an insulating oxide or halide with moments into a metal.", "r²SCAN can give a metal moments that are too large, or that the real one lacks, and can choose the wrong order."], "caution": "Some of these results are doubtful; see the notes after them.", "values": {"plasma_frequency_eV": 0.86, "rms_fermi_velocity_1e5_m_per_s": 0.75, "resistivity_times_mean_free_path_1e-16_ohm_m2": 75.3, "lowest_plasma_frequency_eV": 0.12, "highest_plasma_frequency_eV": 1.47, "resistivity_times_mean_free_path_along_best_axis_1e-16_ohm_m2": 29.7, "resistivity_times_mean_free_path_along_worst_axis_1e-16_ohm_m2": 671, "spin_polarisation_of_current_percent": 80}, "structure": {"cell": {"a": 4.66, "b": 5.389, "c": 13.343}, "sites": [["Ba", "4i", 0, 0, 0.3318], ["Hg", "2a", 0, 0, 0], ["F", "4h", 0, 0.257, 0.5], ["F", "4j", 0.5, 0, 0.2259], ["F", "8l", 0, 0.2424, 0.1132]], "relaxed_in": "r²SCAN", "starting_structure": "a calculated one from the Alexandria database"}, "ground_state": {"method": "r²SCAN", "program": "dft", "energy_above_hull_meV_per_atom": 7, "magnetic_order": "ferrimagnetic", "kind_of_order_is_decided_in_this_method": false}, "notes_on_the_results": {"notes": ["The plasma frequency is 1.47 eV along b, 0.26 along c and 0.12 along a, with a root mean square of 0.86.", "The resistivity times λ is 29.7 × 10⁻¹⁶ Ω m² along b, 215 along c and 671 along a, with a harmonic mean of 75.3.", "The mean plasma frequency is 0.82 eV for the spin of the positive moments and 0.28 eV for the spin of the negative moments, which add in squares. In these sums the two spins have 0.15 and 0.62 states per eV and atom, with root-mean-square velocities of 1.60 and 0.27 × 10⁵ m/s. With one relaxation time, the current's spin polarisation is 80%, in favour of the spin of the positive moments.", "A plasma frequency under 0.2 eV may be mostly the k-mesh's noise.", "Its free electrons move almost only along one direction. Such a metal often opens a gap by a Peierls distortion, which needs a larger cell or less symmetry than the relaxation allows.", "The remaining notes are on the crystal's structure and ground state.", "The magnetic order is undecided, since a rougher run with opposed spins, which are slight within the atomic spheres, ended near or below parallel spins and wasn't followed up."]}, "run_times": {"this_property": ["r²SCAN single point with band energies, 5 runs (11 atoms, 540 k-points, spin-polarised): from 25 s (bands at 221 k-points) to 60 s (bands at 320 k-points) on 16 vCPUs (Intel Xeon), summing to 3.4 min.", "BoltzTraP2, band interpolation and Boltzmann transport, 3 runs (11 atoms, 3 bands): from 2 s (93 irreducible k-points) to 3 s (598 irreducible k-points) on 4 vCPUs (Intel Xeon), summing to 7 s.", "Together these used 54 vCPU-minutes."]}}